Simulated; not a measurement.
{"formula": "Na5CoO2Te", "space_group": "P4/mmm", "property": "magnetic ground state among collinear orders", "method": {"name": "r²SCAN", "program": "dft", "known_error": "On insulators without a U in our tests, it told rightly whether a magnet has a net moment or is an antiferromagnet in 124 of 135, missed measured ordered moments by 0.4 μB on average, and gave an order to 9 of 22 that really have none. Its competing phases and elements may have used any of our builds. Put on one zero, their energies agreed within 0.13 meV per atom in nine of ten, but about one magnetic run in fifty ended in another state."}, "notes": ["The moments are spins alone, and a site's is that within a sphere whose radius is about 0.4 of its atom's shortest bond.", "The values with spin–orbit coupling rest on a further run, with no atom moved and the spins started along c. All the others leave it out."], "caution": "Some of these results are doubtful; see the notes after them.", "structure": {"cell": {"a": 4.746, "c": 8.155}, "sites": [["Na", "1a", 0, 0, 0], ["Na", "4i", 0, 0.5, 0.2663], ["Co", "1b", 0, 0, 0.5], ["O", "2g", 0, 0, 0.2871], ["Te", "1c", 0.5, 0.5, 0]], "relaxed_in": "r²SCAN", "starting_structure": "a calculated one from the Alexandria database"}, "values": {"magnetic_order": "antiferromagnetic", "kind_of_order_is_decided_in_this_method": true, "net_moment_μB_per_formula_unit": 0.0, "site_moments_μB": {"Co": [1.68, -1.68], "O": [0.15, -0.15]}, "with_spin_orbit": {"sizes_of_spin_moments_μB": {"Co": 1.68, "O": 0.15}}, "without_it_on_the_same_k_points": {"sizes_of_spin_moments_μB": {"Co": 1.68, "O": 0.15}}, "list_of_orders": [{"order": "the ground state's order (spins opposed in all of the Co–Co pairs at 4.75 Å and all at 8.16 Å)", "energy_meV_per_magnetic_atom": -7.9}, {"order": "spins opposed in all of the Co–Co pairs at 4.75 Å and none at 8.16 Å", "energy_meV_per_magnetic_atom": -7.8}, {"order": "spins opposed in half of the Co–Co pairs at 4.75 Å and all at 8.16 Å", "energy_meV_per_magnetic_atom": -4.9}, {"order": "spins opposed in half of the Co–Co pairs at 4.75 Å and none at 8.16 Å", "energy_meV_per_magnetic_atom": -4.9}, {"order": "parallel spins", "energy_meV_per_magnetic_atom": 0}]}, "ground_state": {"method": "r²SCAN", "program": "dft", "energy_above_hull_meV_per_atom": 0}, "notes_on_the_results": {"notes": ["By their coarse meshes of k-points, the list's energies can be several meV off.", "Spins are opposed in all of the Co–Co pairs at 4.75 Å and in none at 6.71 Å. The spins form alternating (111) layers, 3.1 Å apart.", "This is the lowest state found from seven collinear starts. The list's distances and energies, per Co, are from rougher runs with fewer k-points, on the structure relaxed from parallel spins. With the full k-points, and relaxed only where that promised a gain, this state lies 7.9 meV per Co below parallel spins. Relaxing this order promised next to no gain, so its structure is the one to which the parallel start relaxed. The list leaves out further states, from −0.2 up.", "Without a U, the gap in r²SCAN of a compound with moments on an open d shell can be several times too narrow."]}}